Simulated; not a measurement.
{"formula": "Ca11Fe2N10", "space_group": "Cm", "property": "refractive index and optical absorption", "method": {"name": "r²SCAN by independent particles, moved to HSE06's gap, without excitons, local fields, phonons or spin–orbit coupling", "program": "dft", "known_error": "We have no test on magnets, and in our tests on 54 other crystals with direct gaps over 1.2 eV, it missed the refractive index measured below the gap by 3% on average."}, "notes": ["In a magnet one shift for all transitions is crude, and those within an ion's own shell, which colour many such crystals, are missing.", "HSE06 can open a false gap in a magnetic chalcogenide, pnictide or intermetallic compound of V, Cr, Fe, Co or Ni that is really a metal, or make a real gap far too wide: in one of our tests three times the measured one.", "The onsets share the error of HSE06's gap. In our tests on 44 magnetic insulators of 3d metals, HSE06 missed the measured gap, mostly an edge of absorption, by 0.7 eV on average, and was usually too wide.", "Coordinates of k are in the reciprocal axes of the conventional cell.", "The remaining notes are on the crystal's structure and ground state.", "r²SCAN can choose the wrong magnetic order, or give one to a crystal that really has none."], "caution": "Some of these results are doubtful; see the notes after them.", "structure": {"cell": {"a": 6.299, "b": 10.379, "c": 12.311, "beta": 94.23}, "sites": [["Ca", "2a", 0, 0, 0], ["Ca", "2a", 0.201, 0, 0.3651], ["Ca", "2a", 0.4272, 0, 0.6211], ["Ca", "4b", 0.0271, 0.1933, 0.6135], ["Ca", "4b", 0.1055, 0.3048, 0.3818], ["Ca", "4b", 0.4068, 0.2082, 0.8672], ["Ca", "4b", 0.4541, 0.1994, 0.1214], ["Fe", "2a", 0.7825, 0, 0.2432], ["Fe", "2a", 0.8398, 0, 0.7507], ["N", "2a", 0.1048, 0, 0.7295], ["N", "2a", 0.5129, 0, 0.2537], ["N", "4b", 0.1619, 0.1978, 0.9972], ["N", "4b", 0.2025, 0.3567, 0.7342], ["N", "4b", 0.3157, 0.1661, 0.4969], ["N", "4b", 0.4138, 0.3578, 0.2673]], "relaxed_in": "r²SCAN", "starting_structure": "a calculated one from the Alexandria database"}, "values": {"refractive_index_at_long_wavelengths": 2.34, "electronic_permittivity": 5.45, "refractive_index_at_589_nm": 2.69, "refractive_index_at_589_nm_by_polarisation": {"along c": 2.47, "perpendicular to the bc plane": 2.75, "along b": 2.83}, "birefringence_at_long_wavelengths": 0.203, "birefringence_at_589_nm": 0.354, "abbe_number": null, "onset_of_direct_absorption_at_1_per_μm_eV": 2.09, "onset_above_band_gap_eV": 0.49, "onset_of_direct_absorption_at_10_per_μm_eV": 2.96, "direct_absorption_at_589_nm_per_μm": 1.5, "efficiency_of_an_ideal_solar_cell_0.5_μm_thick_by_direct_absorption_percent": 18.7}, "ground_state": {"method": "r²SCAN", "program": "dft", "energy_above_hull_meV_per_atom": 38, "magnetic_order": "ferrimagnetic", "kind_of_order_is_decided_in_this_method": false}, "notes_on_the_results": {"notes": ["Every transition is moved up by 0.79 eV, which makes the least direct gap 1.60 eV, as in HSE06. That is also its band gap.", "The transition across r²SCAN's least direct gap, at the zone-boundary point k = (0, 1, 0), is weak: its Kane energy 2|p|²/m is 0.03 eV, as a mean over polarisations. The first transition at that point whose mean Kane energy is 1 eV or more lies 2.78 eV higher.", "Direct absorption that is under 1 per μm, but can still matter in a thick piece, begins at the least direct gap of 1.60 eV.", "The polarisations' onsets lie close together: their spread, from where one reaches 1 per μm to where all do, is 0.03 eV.", "Up to 9 eV, the mean ε₂, smoothed, has peaks of 4.7 at 3.7 eV and 6.6 at 5.1 eV.", "Light of 589 nm lies above the direct gap, so the index there is the real part of a complex one, which we haven't tested and which can change fast with the wavelength. The mean index rises by 0.1869 from 656 to 486 nm, for an Abbe number of 9.1, which doesn't count, since the crystal absorbs at or near those wavelengths.", "Sunlight (AM1.5G) offers 25.4 mA/cm² above the band gap of 1.60 eV, of which a film 500 nm thick on a mirror, with no reflection at its front, absorbs 15.8. With only the radiative loss of a perfect absorber with that gap, a film's efficiency would be 18.7%.", "The remaining notes are on the crystal's structure and ground state.", "Learned potentials relaxed some other structures of this formula and put them higher, and DFT didn't calculate them, so one may still be lower.", "The magnetic order is undecided, since the lowest states are too close to rank with confidence. Its opposed Fe moments are equal, as in an antiferromagnet, and it counts as ferrimagnetic only because no symmetry relates their sites.", "The gap depends on the order: in r²SCAN and on the same k-points, another state, with a net moment of 4.0 μB per formula unit, has a gap that is 0.06 eV narrower.", "Without a U, the gap in r²SCAN of a compound with moments on an open d shell can be several times too narrow."]}, "run_times": {"this_property": ["HSE06 single point with band energies (23 atoms, 24 k-points, bands at 2 k-points, spin-polarised): 2.4 min on 16 vCPUs (AMD EPYC).", "r²SCAN single point with independent-particle optics, 2 runs (23 atoms, 96 k-points, spin-polarised): 66 s (1 k-point for the optics, 97 empty bands) and 26 min (146 empty bands) on 16 vCPUs (AMD EPYC).", "Together these used 7.9 vCPU-hours."]}}